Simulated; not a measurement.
{"material": "amorphous Co₇₃Zr₂₀Cr₇", "family": "amorphous magnets", "design": {"base": "Co", "second": "Cr", "second_percent": 7, "third": "Zr", "third_percent": 20, "fourth": null, "fourth_percent": 0}, "nominal_atomic_percent": {"Co": 73.0, "Cr": 7.0, "Zr": 20.0}, "method": "One cell of this glass, which learned potentials quenched from the melt and DFT then relaxed. One cell's values scatter about the glass's. So fast a quench leaves more disorder than a real glass has, and the composition may really crystallise or unmix. VASP then calculated the cells in r²SCAN at one k-point, with collinear spin from a ferromagnetic start. A cell counts as relaxed if no force is over 0.15 eV/Å. A learned potential proposes how the ions follow a strain, and directions in which it slides are pinned. That can leave one cell's modulus a fifth too high. The moduli are Voigt's averages, an upper bound. Neighbours are counted within the mean of their solid-angle shells, and their means are over the atoms. The mean bond length averages each kind of bond's median. The formation energy is from the elements' crystals and molecules, whose runs had their own cutoff and k-meshes, with no correction.", "check_against_measurements": {"summary": "Against 43 measurements on amorphous films, ribbons and bulk glasses of Fe, Co and Ni, this method's saturation magnetisation was 0.03 T high on average, and its root-mean-square error in a change was 0.20 T. Over amorphous metals of all sorts, those errors were 3% high and 9% for 31 densities, and 9% low and 17% for 58 Young's moduli. Nothing else was compared for such magnets. Most of those magnetisations were measured at room temperature, while the calculation is at 0 K, so an alloy that has a moment here may have a low Curie temperature, or be no ferromagnet at all. Iron alloys with Cr or Mo came out 0.25 T too high on average, and up to 0.43.", "properties": {"saturation magnetisation μ₀Mₛ": {"bar": "missed, with an error in a change of 0.20 T, against a bar of 0.15 and 0.52 for predicting no change", "least_change_taken_as_resolved": "0.21 T"}, "density": {"bar": "missed, with an error in a change of 9%, against a bar of 5.5% and 80% for predicting no change", "least_change_taken_as_resolved": "10%"}, "Young's modulus": {"bar": "missed, with an error in a change of 17% (20% among films), against a bar of 11% and 81% for predicting no change", "least_change_taken_as_resolved": "22%"}}}, "caution": "Some of these results are doubtful; see the notes after them.", "atoms_in_the_cell": {"Co": 72, "Cr": 7, "Zr": 20}, "density_g_per_cm3": 8.099, "youngs_modulus_gpa": 140.663, "mean_coordination": 12.384, "mean_bond_length_angstrom": 2.657, "formation_energy_ev_per_atom": 0.008, "bulk_modulus_gpa": 160.915, "shear_modulus_gpa": 51.932, "failures": ["The run was lost."], "structure_from_the_learned_potential": {"cubic_cell_side_angstrom": 10.934, "positions_angstrom": {"Co": [[10.721, 6.508, 9.452], [9.562, 2.54, 3.159], [7.808, 3.032, 9.201], [9.897, 0.169, 4.381], [5.255, 10.174, 8.133], [5.165, 4.234, 2.563], [5.177, 8.056, 1.014], [2.057, 7.015, 3.36], [1.955, 5.738, 10.237], [2.217, 2.124, 1.318], [1.797, 7.225, 8.228], [9.289, 4.963, 8.331], [3.146, 0.648, 10.521], [7.278, 7.038, 0.252], [7.989, 0.64, 8.61], [9.643, 10.102, 0.837], [3.586, 3.961, 4.451], [0.747, 7.139, 5.78], [5.624, 7.31, 5.705], [4.884, 9.733, 10.247], [1.254, 8.05, 10.419], [6.497, 6.481, 2.42], [10.356, 4.903, 2.874], [9.723, 7.907, 0.203], [7.781, 10.027, 4.689], [6.712, 3.713, 0.397], [8.126, 0.249, 2.543], [0.942, 3.006, 3.602], [0.222, 4.155, 9.992], [3.966, 1.974, 3.022], [5.381, 3.747, 8.908], [3.296, 10.603, 6.531], [8.461, 7.281, 9.084], [4.452, 2.733, 0.786], [3.557, 8.391, 5.026], [3.79, 10.626, 4.119], [3.957, 1.715, 5.439], [5.976, 0.487, 4.022], [9.919, 7.006, 7.162], [2.542, 10.915, 2.107], [5.701, 8.695, 3.545], [10.337, 2.195, 5.437], [0.814, 8.727, 1.744], [6.468, 2.103, 2.241], [2.81, 7.05, 1.116], [9.95, 9.075, 5.747], [3.847, 1.48, 7.985], [0.671, 1.812, 10.505], [2.725, 9.643, 8.946], [3.632, 7.516, 9.74], [9.628, 9.157, 3.064], [3.376, 5.274, 8.404], [1.332, 5.113, 4.424], [9.02, 0.346, 6.57], [4.105, 8.27, 7.411], [10.704, 7.111, 3.66], [0.518, 0.247, 6.41], [1.665, 9.028, 6.81], [2.997, 9.303, 0.465], [7.667, 6.177, 6.862], [0.413, 6.357, 1.19], [9.968, 0.325, 9.712], [5.804, 2.875, 4.52], [8.957, 6.773, 2.119], [7.524, 8.784, 2.036], [1.796, 1.052, 4.481], [0.036, 3.333, 1.267], [7.987, 1.681, 4.646], [1.514, 0.669, 8.475], [3.473, 8.748, 2.66], [0.839, 5.092, 7.759], [5.424, 9.689, 5.693]], "Cr": [[4.574, 3.61, 6.783], [5.467, 6.008, 7.755], [5.909, 7.666, 9.257], [7.081, 5.35, 9.203], [1.009, 10.39, 10.754], [5.71, 5.232, 4.941], [4.435, 6.509, 3.355]], "Zr": [[4.871, 5.511, 0.091], [1.232, 9.452, 4.268], [10.532, 9.198, 8.487], [7.752, 4.281, 3.037], [9.042, 5.075, 0.156], [7.39, 3.705, 6.68], [0.11, 0.708, 2.196], [2.458, 4.558, 1.981], [6.226, 0.999, 6.639], [2.738, 3.164, 9.608], [10.095, 4.773, 5.619], [7.498, 8.902, 7.185], [10.198, 2.467, 8.144], [5.726, 1.424, 9.886], [7.557, 9.631, 10.389], [8.678, 1.914, 0.465], [5.243, 10.737, 1.659], [8.062, 7.313, 4.5], [3.104, 6.062, 6.026], [1.853, 2.975, 6.417]]}}, "structure_relaxed_by_dft": {"cubic_cell_side_angstrom": 10.966, "positions_angstrom": {"Co": [[10.815, 6.455, 9.366], [9.656, 2.554, 3.167], [7.833, 2.976, 9.299], [9.934, 0.211, 4.46], [5.193, 10.202, 8.165], [5.254, 4.194, 2.581], [5.207, 8.13, 1.015], [2.015, 6.909, 3.416], [2.021, 5.77, 10.208], [2.282, 1.929, 1.31], [1.788, 7.213, 8.145], [9.377, 4.956, 8.33], [3.154, 0.556, 10.546], [7.43, 7.113, 0.2], [8.029, 0.691, 8.672], [9.456, 9.945, 1.048], [3.618, 3.931, 4.388], [0.776, 7.107, 5.842], [5.689, 7.619, 5.833], [4.864, 9.727, 10.24], [1.327, 8.001, 10.375], [6.69, 6.473, 2.282], [10.529, 4.978, 2.832], [9.978, 8.053, 10.902], [7.691, 10.099, 4.751], [6.745, 3.743, 0.455], [8.126, 0.293, 2.671], [0.934, 2.979, 3.609], [0.333, 4.174, 10.02], [3.963, 1.99, 2.997], [5.375, 3.729, 9.09], [3.035, 10.749, 6.429], [8.551, 7.296, 9.128], [4.502, 2.828, 0.788], [3.502, 8.483, 5.023], [3.75, 10.646, 4.046], [4.088, 1.571, 5.362], [5.957, 0.547, 4.094], [9.864, 7.099, 7.141], [2.51, 10.79, 2.119], [5.631, 8.814, 3.666], [10.343, 2.208, 5.492], [0.654, 8.573, 1.777], [6.545, 2.116, 2.292], [2.755, 7.069, 1.102], [9.984, 9.103, 5.762], [3.762, 1.249, 8.035], [0.624, 1.839, 10.518], [2.685, 9.634, 8.963], [3.625, 7.527, 9.713], [9.608, 9.235, 3.254], [3.28, 5.177, 8.38], [1.352, 4.981, 4.591], [9.044, 0.399, 6.618], [4.025, 8.345, 7.407], [10.678, 7.067, 3.763], [0.527, 0.274, 6.369], [1.656, 9.04, 6.827], [3.044, 9.247, 0.469], [7.616, 6.387, 6.971], [0.445, 6.259, 1.04], [9.851, 0.233, 10.026], [5.882, 2.911, 4.547], [9.178, 7.227, 1.981], [7.433, 8.909, 2.145], [1.807, 1.041, 4.376], [0.024, 3.366, 1.236], [8.026, 1.803, 4.675], [1.467, 0.613, 8.514], [3.443, 8.688, 2.666], [0.935, 5.043, 7.734], [5.243, 9.929, 5.758]], "Cr": [[4.6, 3.606, 6.802], [5.37, 5.926, 7.713], [5.995, 7.739, 9.105], [7.111, 5.293, 9.234], [0.939, 10.347, 10.886], [6.014, 5.348, 4.942], [4.398, 6.449, 3.12]], "Zr": [[4.883, 5.591, 0.091], [1.195, 9.416, 4.253], [10.596, 9.305, 8.471], [7.874, 4.325, 3.047], [9.111, 5.144, 0.168], [7.498, 3.748, 6.809], [0.056, 0.628, 2.171], [2.444, 4.518, 1.942], [6.283, 1.112, 6.737], [2.78, 3.106, 9.65], [10.066, 4.796, 5.623], [7.584, 9.113, 7.208], [10.27, 2.388, 8.205], [5.715, 1.409, 9.946], [7.493, 9.679, 10.423], [8.68, 1.958, 0.564], [5.241, 10.807, 1.697], [8.063, 7.347, 4.477], [3.196, 6.057, 5.92], [1.922, 2.867, 6.424]]}}, "notes_on_the_results": {"known_limit": "This method's moduli of metallic glasses are probably too high for r²SCAN, because DFT's stresses are taken along the ions' moves that a learned potential proposes. "}, "run_times": ["melt and quench on the learned potential PET-OMat-S 1.0 (with VASP's single points, to correct its pressure), 4 runs (99 to 101 atoms): 2,657 to 7,202 s each on 16 vCPUs (AMD EPYC, Intel Xeon).", "r²SCAN relaxation in VASP, 4 runs (99 to 101 atoms): 3,520 to 10,065 s each on 16 vCPUs (AMD EPYC, Intel Xeon).", "r²SCAN elastic constants in VASP, 4 runs (99 to 101 atoms): 3,867 to 9,136 s each on 16 vCPUs (AMD EPYC, Intel Xeon)."]}